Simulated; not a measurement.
{"material": "amorphous Ti₅₃Ga₃₀Si₁₇ oxide", "family": "optical oxide films and glasses", "design": {"base": "Ti", "second": "Si", "second_percent": 17, "third": "Ga", "third_percent": 30, "fourth": null, "fourth_percent": 0}, "nominal_atomic_percent": {"Ga": 10.53, "O": 64.91, "Si": 5.96, "Ti": 18.6}, "method": "The learned potential PET-MAD-S 1.6 cooled 6 melts of about 98 atoms (starting temperature 3100 to 3600 K) at 68 to 78 K/ps, with its pressure corrected to DFT's, to 45% of their starting temperature, and then to 300 K in a few ps. r²SCAN+rVV10 then relaxed each glass's atoms and volume at 0 K. Springs kept the hot anions from pairing. So fast a quench leaves more disorder than a real glass has, and the composition may really crystallise or unmix. VASP then calculated the cells in r²SCAN+rVV10 at one k-point, without spin. A learned potential proposes how the ions follow a strain or a field, and directions in which it slides are pinned. That can leave one cell's modulus a fifth too high. The moduli are Voigt's averages, an upper bound. Neighbours are counted within 1.32 times the cation's usual distance to its three nearest anions, and their means are over the cations. The mean bond length averages each kind of bond's median. The formation energy is from the elements' crystals and molecules, with no correction. The electrons' responses are plain r²SCAN's. The spectrum is of independent electrons on a finer mesh, with the empty bands raised by HSE06's shift. Tauc's line is fitted where α is 30,000 to 200,000 per cm, and no gap is given where it ends well below the cells' lowest transitions. The index is at 633 nm, from ε∞ in a finite field, with that spectrum's dispersion.", "check_against_measurements": {"summary": "Against measurements on dense films and bulk glasses of oxides and oxynitrides, this method's mean error, and its root-mean-square error in a change, were: density 1% low and 5% (45 cases); Young's modulus 18% low and 21% (29 cases); index 1% high and 3% (34 cases); dielectric constant κ 3% low and 37% (76 cases); Tauc gap 13% low and 23% (31 cases, and 1 with no value). Over amorphous materials of all sorts, they were 1% high and 2% for 50 bond lengths, and 1% high and 13% for 53 coordination numbers. No formation energy or thermal conductivity was compared.", "properties": {"density": {"bar": "met", "least_change_taken_as_resolved": "12%"}, "Young's modulus": {"bar": "missed, with an error in a change of 21% (23% among films), against a bar of 11% and 64% for predicting no change", "least_change_taken_as_resolved": "26%"}, "refractive index": {"bar": "missed, with an error in a change of 4.1% among films, against a bar of 3.5% and 19% for predicting no change", "least_change_taken_as_resolved": "7%"}, "dielectric constant κ": {"bar": "missed, with an error in a change of 37% (45% among films), against a bar of 15% and 90% for predicting no change", "least_change_taken_as_resolved": "57%"}, "Tauc gap": {"bar": "missed, with an error in a change of 23%, against a bar of 9% and 39% for predicting no change", "least_change_taken_as_resolved": "26%"}, "mean bond length": {"bar": "missed, with an error in a change of 2.7% among films, against a bar of 2% and 22% for predicting no change", "least_change_taken_as_resolved": "4%"}, "mean coordination number": {"bar": "missed, with an error in a change of 13% (15% among films), against a bar of 10% and 69% for predicting no change", "least_change_taken_as_resolved": "17%"}}}, "density_g_per_cm3": {"mean": 3.864, "standard_error": 0.039, "cells": 6}, "youngs_modulus_gpa": {"mean": 99.336, "standard_error": 3.946, "cells": 6}, "refractive_index": {"mean": 2.045, "standard_error": 0.017, "cells": 4}, "static_dielectric_constant": {"mean": 16.47, "standard_error": 1.088, "cells": 4}, "tauc_gap_ev": {"mean": 4.195, "standard_error": 0.051, "cells": 4}, "mean_coordination": {"mean": 4.918, "standard_error": 0.044, "cells": 6}, "mean_bond_length_angstrom": {"mean": 1.879, "standard_error": 0.004, "cells": 6}, "formation_energy_ev_per_atom": {"mean": -2.867, "standard_error": 0.006, "cells": 6}, "neighbours": {"Ga": {"O": {"number": 4.565, "median_distance_angstrom": 1.88}}, "O": {"Ga": {"number": 0.739, "median_distance_angstrom": 1.88}, "Si": {"number": 0.368, "median_distance_angstrom": 1.627}, "Ti": {"number": 1.551, "median_distance_angstrom": 1.938}}, "Si": {"O": {"number": 4.029, "median_distance_angstrom": 1.627}}, "Ti": {"O": {"number": 5.4, "median_distance_angstrom": 1.938}}}, "spectrum": {"note": "Near and below the gap it includes the defect states that so fast a quench leaves.", "photon_energy_ev": [3.2, 3.7, 4.2, 4.7, 5.2, 5.7, 6.2, 6.7, 7.2], "epsilon_2": [0.0, 0.0, 0.022, 0.579, 1.957, 3.452, 4.344, 4.234, 4.158]}, "notes_on_the_results": {"remarks": ["HSE06's highest filled and lowest empty levels at Γ, which may be a defect's, lie 4.43, 4.00, 4.23, 4.29 eV apart in the cells. It puts the six levels on each side of the gap 1.25 eV further apart, on average, than r²SCAN does.", "Tauc's line is fitted to the cells' mean r²SCAN spectrum of independent electrons, raised by that much, where α is 30,000 to 200,000 cm⁻¹. α first reaches 10,000 cm⁻¹ at 4.40 eV and 100,000 cm⁻¹ at 4.90 eV.", "The cells' own indices are 2.026, 2.007, 2.080, 2.065, and those cells' mean density is 3.845 g/cm³."]}, "run_times": ["melt and quench on the learned potential PET-MAD-S 1.6, 6 runs (97 to 102 atoms): 7,853 to 9,156 s each on 4 vCPUs (AMD EPYC).", "r²SCAN+rVV10 relaxation in VASP, 6 runs (97 to 102 atoms): 1,297 to 14,133 s each on 16 vCPUs (AMD EPYC, Intel Xeon).", "r²SCAN response to a field in VASP, 4 runs (97 atoms): 868 to 3,243 s each on 16 vCPUs (AMD EPYC, Intel Xeon).", "r²SCAN+rVV10 force constants in VASP, 4 runs (97 atoms): 942 to 3,166 s each on 16 vCPUs (AMD EPYC, Intel Xeon).", "r²SCAN+rVV10 elastic constants in VASP, 6 runs (97 to 102 atoms): 1,607 to 4,580 s each on 16 vCPUs (AMD EPYC, Intel Xeon).", "HSE06 levels in VASP, 4 runs (97 atoms): 198 to 280 s each on 16 vCPUs (AMD EPYC, Intel Xeon).", "r²SCAN optical spectrum in VASP, 4 runs (97 atoms): 599 to 902 s each on 16 vCPUs (AMD EPYC)."]}